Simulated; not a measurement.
{"formula": "Fe4Rh3Pt", "space_group": "Pmma", "property": "orbital make-up of the electronic states", "method": {"name": "r²SCAN, with Löwdin's projections of the states", "program": "our DFT code", "known_error": "In our tests on 61 crystals, our DFT code and VASP agreed within 0.05 eV on a centre and 1 point on a share nine times in ten, but another choice of orbitals often changes a share by 10 to 60% of itself, and typically moves a centre by 0.1 eV, or by 0.3 for an early metal's d and 0.7 for a metal's p."}, "notes": ["Our DFT code projects the states on free atoms' orbitals, made orthogonal by Löwdin's method, and our own script averages over energy, so counts and shares are approximate.", "A shell's centre is the mean energy of the middle 80% of its filled states, over all its element's atoms, and its marks are the means around their 10% and 90% points. Its count includes its share of the bonds, so a formally empty shell has one too.", "Energies are from the Fermi level, and states are counted down to −12 eV. A shell may have gaps between its marks, so its centre is a mean and needn't be a level. Weight in a distant band can pull a mark far out, and the centre too.", "Densities of states are of both spins, and are converged to about 5%, except beside narrow peaks and in dips. Those at the Fermi level are averaged over about 0.1 eV, so beside a steep edge they take in its tail.", "The rest of the states lies in shells that aren't named, such as most elements' outer s, or in no orbital, as between the atoms. Most metals' empty p shells aren't projected on, so their neighbours' counts and shares take in part of that weight.", "These states are calculated without spin–orbit coupling, which would split Pt 5d.", "The remaining notes are on the crystal's structure and ground state.", "r²SCAN puts the magnetic metals Cr, Fe and Co too low in energy beside many of their compounds, so one that has been made can seem unstable, most of all where that element is among its competing phases.", "The magnetic orders were compared without spin–orbit coupling, which is strong on Rh, and can change which is lowest.", "r²SCAN can give a metal moments that are too large, or that the real one lacks, and can choose the wrong order."], "structure": {"cell": {"a": 8.595, "b": 5.835, "c": 4.334}, "sites": [["Fe", "4g", 0, 0.2497, 0], ["Fe", "4k", 0.25, 0.2476, 0.4567], ["Rh", "2c", 0, 0, 0.5], ["Rh", "2e", 0.25, 0, 0.9651], ["Rh", "2f", 0.25, 0.5, 0.9468], ["Pt", "2d", 0, 0.5, 0.5]], "relaxed_in": "r²SCAN", "starting_structure": "a calculated one from the Alexandria database"}, "values": {"filled_shells": {"Fe 3d": {"electrons_per_atom": 6.4, "centre_eV": -3.83, "lower_mark_eV": -5.8, "upper_mark_eV": -1.3}, "Rh 4d": {"electrons_per_atom": 8.4, "centre_eV": -3.16, "lower_mark_eV": -5.5, "upper_mark_eV": -1.4}, "Pt 5d": {"electrons_per_atom": 9.0, "centre_eV": -4.2, "lower_mark_eV": -6.1, "upper_mark_eV": -1.8}}, "states_at_the_fermi_level_per_eV_per_atom": 0.77, "mean_states_per_eV_per_atom_in_ranges_from_the_fermi_level": {"−1.5 to 0 eV": 0.63, "−0.3 to 0 eV": 0.69, "0 to 0.3 eV": 0.88, "0 to 1.5 eV": 1.14}, "shares_at_the_fermi_level_percent": {"Fe 3d": 69, "Rh 4d": 16, "Pt 5d": 5, "the rest": 11}, "states_at_the_fermi_level_per_eV_per_atom_of_its_element": {"Fe 3d": 1.06, "Rh 4d": 0.32, "Pt 5d": 0.28}}, "ground_state": {"method": "r²SCAN", "program": "our DFT code", "energy_above_hull_meV_per_atom": 45, "magnetic_order": "ferromagnetic"}, "notes_on_the_results": {"notes": ["Within 1.5 eV of the Fermi level the density of states, per eV and atom and averaged over about 0.1 eV, is highest (1.33) at +0.80 eV. Within 1.5 eV of the Fermi level it is lowest (0.16) at −0.65 eV."]}, "run_times": {"this_property": ["Our DFT code, r²SCAN single point with density of states (16 atoms, 192 k-points, 1,320-point k-mesh for the density of states, spin-polarised): 2.8 min on 16 vCPUs (Intel Xeon)."]}}